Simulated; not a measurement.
{"formula": "K2TlIrBr6", "space_group": "R-3", "property": "electric field gradients and quadrupole couplings", "method": {"name": "r²SCAN+rVV10", "program": "dft", "known_error": "These runs use's own PAW data, which differ from the ground state's."}, "notes": ["The gradients are for atoms at rest. Vzz is the tensor's principal value of largest size. A coupling is the size of eQVzz/h, for the isotope's tabulated quadrupole moment Q (Stone, IAEA, INDC(NDS)-0833, 2021).", "Spin–orbit coupling is left out, which can move the gradients at and beside Tl and Ir. In our tests it moved some heavy elements' by next to nothing, and Bi's in Bi₂Se₃ by over half.", "We haven't compared a gradient at Tl with measurement, so the known error doesn't cover it.", "The remaining notes are on the crystal's structure and ground state.", "In our tests on compounds of Rh, Ir, Pd, Pt or Au with oxygen or a halogen, the gap in r²SCAN+rVV10 was typically 30 to 50% narrower than HSE06's, which may itself be too wide.", "With spin–orbit coupling a gap in r²SCAN+rVV10 is usually too narrow, so it needn't be nearer the real one than the gap without."], "structure": {"cell": {"a": 7.998, "c": 17.374}, "sites": [["K", "6c", 0, 0, 0.2598], ["Tl", "3a", 0, 0, 0], ["Ir", "3b", 0, 0, 0.5], ["Br", "18f", 0.0476, 0.2777, 0.5817]], "relaxed_in": "r²SCAN+rVV10", "starting_structure": "a calculated one from the Alexandria database"}, "values": {"sites": {"K": {"Vzz_1e21_V_per_m2": 0.85, "asymmetry": 0.0, "isotope": "39K", "quadrupole_coupling_size_MHz": 1.23, "highest_NQR_line_MHz": 0.617}, "Tl": {"Vzz_1e21_V_per_m2": 4.8, "asymmetry": 0.0}, "Ir": {"Vzz_1e21_V_per_m2": -1.42, "asymmetry": 0.0, "Vzz_axis": "along c", "isotope": "191Ir", "quadrupole_coupling_size_MHz": 28.1, "highest_NQR_line_MHz": 14.0}, "Br": {"Vzz_1e21_V_per_m2": 40.0, "asymmetry": 0.01, "isotope": "79Br", "quadrupole_coupling_size_MHz": 299, "highest_NQR_line_MHz": 149}}}, "ground_state": {"method": "r²SCAN+rVV10", "program": "dft", "energy_above_hull_meV_per_atom": 44, "magnetic_order": "none"}, "notes_on_the_results": {"notes": ["By Löwdin's projections in the DFT code, Ir's d orbitals hold 7.80 electrons, and dxy + dx²−y² − (dxz + dyz)/2 − dz² is −0.04, with z along the axis of Vzz. These counts move charge from anions to cations, so they compare only between sites with like neighbours, and to about 0.03 electron. A positive imbalance makes Vzz more positive, but uneven p orbitals, which aren't counted, often outweigh it.", "The gradient at Ir is less sure than the known error says."]}, "run_times": {"this_property": ["r²SCAN+rVV10 single point with electric field gradients (10 atoms, 5×5×5 k-mesh): 27 s on 4 vCPUs (Intel Xeon).", "r²SCAN+rVV10 single point (10 atoms, 5×5×5 k-mesh): 11 s on 4 vCPUs (AMD EPYC).", "Together these used 2.5 vCPU-minutes."]}}